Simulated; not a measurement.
{"property": "formation energy and charge levels of a defect in a 2D semiconductor or insulator", "host": "monolayer BiOCl (matlockite type)", "formula": "BiOCl", "defect": "S on a site of Cl", "symbol": "S_Cl", "series": ["Atoms on a site of Cl, in monolayer BiOCl, with what is put in changing", "Monolayers with S on the site of an anion, with the host changing"], "method": "Plane-wave PAW DFT in our DFT code, on a free-standing monolayer that repeats only in its plane, with no symmetry and no vibrations. r²SCAN+rVV10 made 70 rough relaxations in a cell of 54 sites at one k-point, from different sites, remade bonds, random moves and net spins, and from the lowest neutral shapes among 120 relaxations in a learned potential. The search had no starts from the learned potential PET-MAD. In 3,051 other cases its starts gave a neutral form over 0.1 eV (4% of a typical gap) below the other first starts' in 1.0%, and such a form of another defect in 2.4%. That test covered only neutral states. r²SCAN+rVV10 relaxed the lowest few at each charge in the main cell of 150 sites at Γ, and HSE06, which has no dispersion here, relaxed the lowest few of those, and each charge's shape at the next. r²SCAN+rVV10 also tried HSE06's lowest. rev-vdW-DF2 relaxed only r²SCAN+rVV10's lowest, or failing that HSE06's. Each of these three functionals has its own lattice, which is held. Forces were brought under 0.025 eV/Å. The charges from −2 to +2 were tried. The screened hybrid is a single point on HSE06's structure. It is r²SCAN with a share of exact exchange that follows the sheet's calculated screening, from 16% at short range to 100% at long range. Spin–orbit coupling is only in the values that name it, which are single points with any moment along the normal. Each listed charge's lowest state in the main cell was tested by our DFT code's search for lower electronic states. A charged cell is corrected to a lone defect by our own form of the dielectric-slab correction (after Komsa and others, Phys. Rev. X 4, 031044), with r²SCAN+rVV10's static polarisabilities and the far atoms' potentials.", "lab_check_and_known_error": "This kind missed its lab check for levels, sites and ionisation energies, and passed it for the type of doping. The levels were measured by tunnelling in Mo and W dichalcogenides on substrates, while these sheets are free, and are themselves uncertain by 0.1 to 0.35 eV. With spin–orbit shifts added, HSE06's one-electron levels missed 21 measured depths by 0.30 eV on average (14% of the gap, against a mark of 10%), mostly by being shallower, and ordered 87% of clearly different pairs rightly. Its charge transition levels missed 12 by 0.29 eV (15%), the screened hybrid's by 0.27 (14%), and both ordered only 55% rightly. HSE06 had the measured type of doping in 24 of 26 cases, and the site, shape or spin in 10 of 14, some of them measured on thicker crystals, and two hosts' ionisation energies missed by 3% on average. Before doubtful measurements were set aside those were 25 of 29, 10 of 15 and, for three hosts, 6%. No formation energy was checked against a measurement. In r²SCAN+rVV10, and mostly in Mo and W dichalcogenides, a cell about twice as large moved formation energies and levels by 0.02 eV on average (under 1% of the mean energy or gap), though a shallow carrier's can move by 0.2. In that functional VASP repeated 49 formation energies to 0.02 eV on average (0.7% of their mean size), and 99 levels to under 0.01 eV (0.3% of the gap). In 59 cases from across this kind, a search with three times the starts found an HSE06 state that was over 0.1 eV lower (4% of a typical gap) at 10 of 195 charges, by up to 0.85 eV, though at none in a Mo or W dichalcogenide.", "definitions": "A defect counts as named while its guests stay near their sites and no other atom leaves its own by most of a bond. Other defects of the same atoms, such as swaps, weren't searched in full. Charge transition levels are thermodynamic, between the lowest shapes and spins found at each charge, and include the weakly screened energy of charging a sheet in vacuum. Of the band gaps, only the screened hybrid's and G₀W₀'s have that energy too, so a level just beyond another method's edge (a negative depth) can be inside a free sheet's gap. The screened hybrid's depths can be a few tenths of an eV too large, as its gap is mostly wider than G₀W₀'s and lacks spin–orbit coupling. A substrate or a dielectric would narrow the gap, and make donors and acceptors shallower. A carrier spreads over the cell if its mean weight on the outer half of the atoms is over 60% of that on all. A charge that is only such a carrier isn't counted, and a method that doesn't hold a charge has no value for its levels. A defect that is positive at mid-gap acts as a donor, and one that is negative as an acceptor, while a neutral one may still be a deep trap. There two charges are given where a level lies within 0.1 eV, and a neutral defect's spread carrier counts as given up. The screening length is 2π times the in-plane polarisability. One-electron levels are Kohn–Sham eigenvalues above that method's valence band, aligned by the far atoms with no charge correction. They're among the ten bands on either side of the last filled one, less those that spread over the cell. Without spin or spin–orbit coupling each holds two electrons. HSE06's solid reservoirs have r²SCAN+rVV10's cells, which are scaled to its own minimum unless they hold layers, chains or molecules. In a limit that is rich in one of the host's elements, the monolayer sets the other's, and no further compound is considered. A method in which the monolayer is unstable against its elements has no such limits. Heights count from the bent sheet, and nearest atoms are in Å from the defect's middle, with z along the normal. Moments are Hirshfeld's. A small v is a vacancy.", "notes": ["At the charge -2, r²SCAN+rVV10 didn't hold a further electron at the defect.", "In the screened hybrid the charge +2 isn't listed as stable, since it's the lowest only at Fermi levels where the perfect sheet itself traps carriers, or within 0.05 eV of those."], "host_values": {"lattice_constants_Å": {"HSE06": [3.855], "r²SCAN+rVV10": [3.851], "rev-vdW-DF2": [3.877]}, "bonds_in_HSE06_Å": {"Bi–O": [2.3], "Bi–Cl": [3.06]}, "band_gap_eV": {"HSE06": 3.77, "screened hybrid": 4.93, "r²SCAN+rVV10": 3.2, "rev-vdW-DF2": 2.75, "r²SCAN+rVV10 with spin–orbit coupling": 2.85, "G₀W₀ from r²SCAN, on HSE06's structure": 4.82}, "valence_band_from_the_vacuum_eV": {"HSE06": -8.18, "screened hybrid": -8.81, "r²SCAN+rVV10": -7.71, "rev-vdW-DF2": -7.66, "r²SCAN+rVV10 with spin–orbit coupling": -7.74}, "static_screening_length_in_r²SCAN+rVV10_Å": 226.0, "carriers_trapped_by_the_perfect_sheet": {"about": "In the same cells and methods, the sheet with no defect was searched for a pair of holes or of electrons that traps itself, from joined atoms and broken bonds, and in HSE06 for a single carrier, from a few distortions. A positive depth means that they are lower trapped than in the band, and a negative one that the state is metastable. No barrier to trapping was calculated, and none of this was checked against a measurement.", "states": [{"carriers": "two electrons", "structure_in_HSE06": "Of the host's atoms, these have drawn together: Bi–Bi from 3.86 to 3.00 Å. Of the host's atoms, these have drawn apart: Bi–O from 2.30 to 2.90 Å and Bi–O from 2.30 to 2.91 Å.", "transition": "(0/-2)", "below_the_conduction_band_eV": {"HSE06": -0.48, "screened hybrid": 0.02, "r²SCAN+rVV10": -0.71}}, {"carriers": "a hole", "structure_in_HSE06": "No bond is made or broken. The largest moment is 0.16 μB, on Bi.", "transition": "(+1/0)", "above_the_valence_band_eV": {"HSE06": -0.05, "screened hybrid": 0.51}}, {"carriers": "two holes", "structure_in_HSE06": "One O lies 1.30 Å sideways from a site of O, with 1 O at 1.45 Å and 2 Bi at 2.29 Å. From it, that site's other neighbours are 3 O at 3.00 (×2) and 3.87 Å and 2 Bi at 3.45 Å.", "transition": "(+2/0)", "above_the_valence_band_eV": {"HSE06": 0.07, "screened hybrid": 0.5, "r²SCAN+rVV10": -0.53}}]}, "formation_energy_eV_per_formula_unit": {"HSE06": -3.67, "r²SCAN+rVV10": -4.31, "rev-vdW-DF2": -4.11}}, "formation_energy_when_neutral_eV": {"from α-S and Cl₂ gas": {"HSE06": 2.83, "r²SCAN+rVV10": 3.04, "rev-vdW-DF2": 2.94}}, "agreement_of_the_methods": "HSE06, r²SCAN+rVV10 and rev-vdW-DF2 agree on the sign of the formation energy from the elements, and span 0.21 eV, or 7% of the largest. HSE06, screened hybrid, r²SCAN+rVV10 and rev-vdW-DF2 agree on its charge at mid-gap. From the vacuum, the 4 functionals' (+2/+1) levels span 0.23 eV, or 6% of HSE06's gap. From the vacuum, the 4 functionals' (+1/0) levels span 0.24 eV, or 6% of HSE06's gap. From the vacuum, the 4 functionals' (0/-1) levels span 0.09 eV, or 2% of HSE06's gap. From the vacuum, the 4 functionals' (+1/-1) levels span 0.12 eV, or 3% of HSE06's gap.", "states": [{"charge": 2, "method": "HSE06", "net_spin_μB": 1, "structure": "One S lies 0.54 Å beyond the sheet's outer plane of atoms, leaning from its nearest atom, with 1 Bi at 2.43 Å. A site of Cl is empty, and around it Bi–O is 2.13, 2.16, 2.32, 2.34 (×3) and 2.39 (×2) Å, against 2.30 Å in the perfect sheet.", "largest_moments_μB": ["S 0.68", "Cl 0.24"], "Bader_charges_e": ["S -0.17"], "charge_correction_eV": 2.18, "nearest_atoms": ["S -0.76 0.55 3.19", "Bi -1.19 1.43 0.97", "Cl -3.17 -0.63 2.77", "Bi 2.75 -2.53 1.23", "Bi -1.23 -2.56 1.24", "Bi 2.78 1.45 1.25", "O 0.72 1.37 0.03", "O 0.74 -2.45 0.02", "O 2.67 -0.53 0.02", "Cl 0.78 3.36 2.62", "O -1.18 -0.51 0.01", "Cl -3.03 3.26 2.57", "Cl 0.73 -4.37 2.65", "Cl 4.59 -0.52 2.65", "Bi 0.79 -0.59 -1.29", "O -3.06 1.36 0.03", "O -1.16 3.27 0.01"], "next_states_found": [{"higher_by_eV": {"HSE06": 0.43}, "net_spin_μB": 3, "structure": "One S lies 0.75 Å beyond the sheet's outer plane of atoms, with 1 Cl at 2.53 Å and 2 Bi at 3.03 and 3.06 Å. A site of Cl is empty, and around it Bi–O is 2.24 (×2), 2.33 (×4) and 2.36 (×2) Å, against 2.30 Å in the perfect sheet. Of the host's atoms, these have drawn apart: Bi–Cl from 3.06 to 3.52 Å (×2)."}]}, {"charge": 1, "method": "HSE06", "net_spin_μB": 0, "structure": "One S lies 0.41 Å inwards and 0.27 Å sideways from a site of Cl, with 1 O at 1.73 Å and 2 Bi at 2.91 Å. From it, that site's other neighbours are 3 O at 3.07 (×2) and 3.13 Å and 2 Bi at 3.09 Å. Of the host's atoms, these have drawn apart: Bi–O from 2.30 to 3.58 Å.", "Bader_charges_e": ["S -0.08"], "charge_correction_eV": 0.56, "nearest_atoms": ["S 0.00 0.00 2.29", "O 0.96 0.00 0.85", "Bi 1.71 -2.18 1.42", "Bi 1.72 2.18 1.42", "Bi -2.16 -1.97 1.30", "Bi -2.16 1.97 1.30", "O -0.29 -2.06 0.04", "O -0.30 2.06 0.04", "O -2.18 0.00 0.05", "Bi -0.36 0.00 -1.14", "Cl 3.62 0.00 2.67", "Cl -4.07 0.00 2.68", "Cl -0.27 3.94 2.71", "Cl -0.27 -3.94 2.71", "O 3.53 -1.88 0.05", "O 3.53 1.88 0.05"], "next_states_found": [{"higher_by_eV": {"HSE06": 0.89}, "net_spin_μB": 2, "structure": "One S lies 0.96 Å outwards and 0.95 Å sideways from a site of Cl, with 2 Bi at 3.29 Å. From it, that site's other neighbours are 4 O at 3.74, 4.19 (×2) and 4.60 Å and 2 Bi at 4.28 Å."}]}, {"charge": 0, "method": "HSE06", "net_spin_μB": 1, "structure": "One S lies 0.11 Å inwards from a site of Cl, with 4 Bi at 3.02 (×3) and 3.04 Å. From it, that site's other neighbours are 4 O at 3.18 Å.", "largest_moments_μB": ["S 0.86"], "Bader_charges_e": ["S -0.58"], "nearest_atoms": ["S 0.00 0.00 2.57", "Bi -1.93 -1.93 1.29", "Bi 1.94 -1.93 1.29", "Bi -1.93 1.95 1.29", "Bi 1.94 1.95 1.29", "O 0.00 -1.92 0.04", "O -1.92 0.00 0.03", "O 0.00 1.93 0.03", "O 1.93 0.00 0.04", "Bi 0.00 0.01 -1.24", "Cl 0.00 3.86 2.67", "Cl -3.86 0.00 2.67", "Cl 0.00 -3.86 2.67", "Cl 3.86 0.00 2.67"]}, {"charge": -1, "method": "HSE06", "net_spin_μB": 0, "structure": "One S lies 0.11 Å inwards from a site of Cl, with 4 Bi at 2.84 (×2), 2.87 and 2.90 Å. From it, that site's other neighbours are 4 O at 3.23 Å.", "Bader_charges_e": ["S -1.03"], "charge_correction_eV": 0.53, "nearest_atoms": ["S 0.00 0.00 2.55", "Bi -1.82 -1.81 1.33", "Bi 1.83 -1.81 1.32", "Bi -1.82 1.85 1.32", "Bi 1.85 1.85 1.31", "O 0.00 -1.92 -0.03", "O -1.93 0.01 -0.03", "O 1.94 0.01 -0.04", "O 0.01 1.95 -0.04", "Cl 0.00 -3.79 2.67", "Cl -3.80 0.01 2.67", "Cl 0.00 3.81 2.67", "Cl 3.81 0.01 2.67", "Bi 0.00 0.02 -1.31"]}], "lowest_neutral_shapes_of_the_search": [{"method": "r²SCAN+rVV10, roughly, in the small cell", "above_the_lowest_eV": 0.0, "net_spin_μB": 1, "structure": "One S lies 0.11 Å inwards from a site of Cl, with 4 Bi at 3.01 Å. From it, that site's other neighbours are 4 O at 3.17 Å."}, {"method": "r²SCAN+rVV10, roughly, in the small cell", "above_the_lowest_eV": 1.97, "net_spin_μB": 1, "structure": "One O lies 0.94 Å along the normal and 0.79 Å sideways from a site of O, with 1 S at 1.78 Å and 3 Bi at 2.34 (×2) and 2.38 Å. From it, that site's other neighbours are 4 O at 2.52 (×2) and 3.42 (×2) Å and 1 Bi at 3.42 Å. One S lies 0.23 Å inwards and 0.13 Å sideways from a site of Cl, with 1 O at 1.78 Å and 3 Bi at 3.01 (×2) and 3.03 Å. From it, that site's other neighbours are 1 Bi at 3.04 Å and 3 O at 3.17 Å. Those two sites are 3.28 Å apart."}], "run_times": ["r²SCAN+rVV10 single point in our DFT code (54 atoms): 20 s on 4 vCPUs (AMD EPYC).", "r²SCAN+rVV10 rough relaxations of the search, up to eight in turn, in our DFT code, 16 runs (54 atoms): 75 to 2,436 s each on 4 vCPUs (AMD EPYC 9755).", "relaxations with a learned potential, and not DFT (54 atoms): 6 s on one shared H100.", "r²SCAN+rVV10 single point in our DFT code, 6 runs (150 atoms): 66 to 290 s each on 16 vCPUs (AMD EPYC, AMD EPYC 9755, Intel Xeon 6975P-C).", "r²SCAN+rVV10 relaxation in our DFT code, 9 runs (150 atoms): 175 to 643 s each on 16 vCPUs (AMD EPYC 9755, Intel Xeon 6975P-C).", "HSE06 single point in our DFT code (150 atoms): 15 s on one H200.", "HSE06 relaxation in our DFT code, 12 runs (150 atoms): 14 to 129 s each on one H100.", "HSE06 search for a lower electronic state in our DFT code, 4 runs (150 atoms): 49 to 63 s each on one H100.", "r²SCAN+rVV10 search for a lower electronic state in our DFT code, 4 runs (150 atoms): 392 to 768 s each on 16 vCPUs (AMD EPYC 9755).", "screened hybrid single point in our DFT code (150 atoms): 45 s on one H200.", "screened hybrid single point with a search for a lower electronic state in our DFT code, 4 runs (150 atoms): 57 to 194 s each on one H100.", "rev-vdW-DF2 single point in our DFT code (150 atoms): 45 s on 16 vCPUs (AMD EPYC).", "rev-vdW-DF2 relaxation with a search for a lower electronic state in our DFT code, 4 runs (150 atoms): 132 to 605 s each on 16 vCPUs (AMD EPYC 9755, Intel Xeon 6975P-C).", "r²SCAN+rVV10 spin–orbit single point in our DFT code (150 atoms): 15 s on one H200.", "r²SCAN+rVV10 spin–orbit single point with a search for a lower electronic state in our DFT code, 4 runs (150 atoms): 14 to 67 s each on one H100."]}